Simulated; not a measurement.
{"series": "on hydroxylated β-Ga₂O₃(010), with 5.8 terminal OH and 5.8 bridging OH per nm²: GaMe₃ loses one Me after another, the first as it arrives from the gas", "what_changes": "the number of ligands already lost", "about": "These values are gathered from the members' own records, and the series may have further members that aren't given here. A pair of members is compared in the methods that have both. The methods disagree on it if two put it in opposite orders, each by more than any stated margin, and it's otherwise too close to tell if one is within that margin. Signs are counted likewise. A percentage is null where the mean size is within the margin. Agreement between methods doesn't show that they're right.", "quantities": [{"quantity": "the barrier from the lowest earlier minimum on the surface to the saddle, in eV", "methods_and_checks": ["Plane-wave PAW DFT on slabs in the DFT code, with no zero-point terms. A learned potential proposed the structures, r²SCAN+rVV10 converged them, and any other method is a single point on those. This sort of step missed our check against measurements. Against 4 measured apparent activation energies, of silanes with silica's OH and of water with Al–CH₃, with zero-point terms added, r²SCAN+rVV10 was off by 0.27 eV on average (31% of their mean size), and too low in 2. On the same structures the error was 0.26 eV (30%) in HSE06-D3(BJ), 0.28 eV (33%) in rev-vdW-DF2, 0.48 eV (56%) in RPBE. Of 5 differences over 0.3 eV between those cases, r²SCAN+rVV10 had the right sign in 3, and was off by 0.45 eV (55%) on average. One reference was measured in supercritical CO₂, and one is our slope through two measured rates. No barrier of a metal precursor, or on a nitride, was checked. As a rough test of energies, one molecule's ligand exchanges in r²SCAN+rVV10 released this share of a whole cycle's measured heat, which includes the film's condensation: 72% for Al₂O₃. RPBE has no dispersion term, so can put a state that dispersion binds, as it does a large adsorbed molecule, far too high. The methods' agreement is therefore also counted without it."], "members": [{"member": "0", "r²SCAN+rVV10": 0.77, "HSE06-D3(BJ)": 0.84, "rev-vdW-DF2": 0.74, "RPBE": 0.88, "ωB97M-V": 0.95}, {"member": "1", "r²SCAN+rVV10": 0.78, "HSE06-D3(BJ)": 0.83, "rev-vdW-DF2": 0.77, "RPBE": 0.66, "ωB97M-V": 0.95}, {"member": "2", "r²SCAN+rVV10": 1.56, "HSE06-D3(BJ)": 1.61, "rev-vdW-DF2": 1.56, "RPBE": 1.49, "ωB97M-V": 1.75}], "agreement": {"margin": 0.03, "all methods but RPBE": {"on_each_member's_sign": {"agree": 3, "disagree": 0}, "on_each_pair's_order": {"agree": 2, "disagree": 0, "too_close_to_tell": 1}}, "all methods": {"on_each_member's_sign": {"agree": 3, "disagree": 0}, "on_each_pair's_order": {"agree": 2, "disagree": 0, "too_close_to_tell": 1}}, "HSE06-D3(BJ) against r²SCAN+rVV10": {"on_each_member's_sign": {"agree": 3, "disagree": 0}, "on_each_pair's_order": {"agree": 2, "disagree": 0, "too_close_to_tell": 1}, "mean_difference": 0.0567, "mean_absolute_difference_as_percent_of_the_mean_size": 5.5, "mean_absolute_difference_in_changes_between_members_as_percent_of_their_mean_size": 2.5}, "rev-vdW-DF2 against r²SCAN+rVV10": {"on_each_member's_sign": {"agree": 3, "disagree": 0}, "on_each_pair's_order": {"agree": 2, "disagree": 0, "too_close_to_tell": 1}, "mean_difference": -0.0133, "mean_absolute_difference_as_percent_of_the_mean_size": 1.3, "mean_absolute_difference_in_changes_between_members_as_percent_of_their_mean_size": 3.8}, "ωB97M-V against r²SCAN+rVV10": {"on_each_member's_sign": {"agree": 3, "disagree": 0}, "on_each_pair's_order": {"agree": 2, "disagree": 0, "too_close_to_tell": 1}, "mean_difference": 0.18, "mean_absolute_difference_as_percent_of_the_mean_size": 17.4, "mean_absolute_difference_in_changes_between_members_as_percent_of_their_mean_size": 2.5}, "RPBE against r²SCAN+rVV10": {"on_each_member's_sign": {"agree": 3, "disagree": 0}, "on_each_pair's_order": {"agree": 2, "disagree": 0, "too_close_to_tell": 1}, "mean_difference": -0.0267, "mean_absolute_difference_as_percent_of_the_mean_size": 9.6, "mean_absolute_difference_in_changes_between_members_as_percent_of_their_mean_size": 29.1}}}, {"quantity": "the largest rise on the whole way from the reactants to the products, any desorption included, in eV", "methods_and_checks": ["Plane-wave PAW DFT on slabs in the DFT code, with no zero-point terms. A learned potential proposed the structures, r²SCAN+rVV10 converged them, and any other method is a single point on those. This sort of step missed our check against measurements. Against 4 measured apparent activation energies, of silanes with silica's OH and of water with Al–CH₃, with zero-point terms added, r²SCAN+rVV10 was off by 0.27 eV on average (31% of their mean size), and too low in 2. On the same structures the error was 0.26 eV (30%) in HSE06-D3(BJ), 0.28 eV (33%) in rev-vdW-DF2, 0.48 eV (56%) in RPBE. Of 5 differences over 0.3 eV between those cases, r²SCAN+rVV10 had the right sign in 3, and was off by 0.45 eV (55%) on average. One reference was measured in supercritical CO₂, and one is our slope through two measured rates. No barrier of a metal precursor, or on a nitride, was checked. As a rough test of energies, one molecule's ligand exchanges in r²SCAN+rVV10 released this share of a whole cycle's measured heat, which includes the film's condensation: 72% for Al₂O₃. RPBE has no dispersion term, so can put a state that dispersion binds, as it does a large adsorbed molecule, far too high. The methods' agreement is therefore also counted without it."], "members": [{"member": "0", "r²SCAN+rVV10": 0.77, "HSE06-D3(BJ)": 0.84, "rev-vdW-DF2": 0.74, "RPBE": 0.99, "ωB97M-V": 0.95}, {"member": "1", "r²SCAN+rVV10": 0.78, "HSE06-D3(BJ)": 0.83, "rev-vdW-DF2": 0.77, "RPBE": 0.66, "ωB97M-V": 0.95}, {"member": "2", "r²SCAN+rVV10": 1.56, "HSE06-D3(BJ)": 1.61, "rev-vdW-DF2": 1.56, "RPBE": 1.49, "ωB97M-V": 1.75}], "agreement": {"margin": 0.03, "all methods but RPBE": {"on_each_member's_sign": {"agree": 3, "disagree": 0}, "on_each_pair's_order": {"agree": 2, "disagree": 0, "too_close_to_tell": 1}}, "all methods": {"on_each_member's_sign": {"agree": 3, "disagree": 0}, "on_each_pair's_order": {"agree": 2, "disagree": 0, "too_close_to_tell": 1}}, "HSE06-D3(BJ) against r²SCAN+rVV10": {"on_each_member's_sign": {"agree": 3, "disagree": 0}, "on_each_pair's_order": {"agree": 2, "disagree": 0, "too_close_to_tell": 1}, "mean_difference": 0.0567, "mean_absolute_difference_as_percent_of_the_mean_size": 5.5, "mean_absolute_difference_in_changes_between_members_as_percent_of_their_mean_size": 2.5}, "rev-vdW-DF2 against r²SCAN+rVV10": {"on_each_member's_sign": {"agree": 3, "disagree": 0}, "on_each_pair's_order": {"agree": 2, "disagree": 0, "too_close_to_tell": 1}, "mean_difference": -0.0133, "mean_absolute_difference_as_percent_of_the_mean_size": 1.3, "mean_absolute_difference_in_changes_between_members_as_percent_of_their_mean_size": 3.8}, "ωB97M-V against r²SCAN+rVV10": {"on_each_member's_sign": {"agree": 3, "disagree": 0}, "on_each_pair's_order": {"agree": 2, "disagree": 0, "too_close_to_tell": 1}, "mean_difference": 0.18, "mean_absolute_difference_as_percent_of_the_mean_size": 17.4, "mean_absolute_difference_in_changes_between_members_as_percent_of_their_mean_size": 2.5}, "RPBE against r²SCAN+rVV10": {"on_each_member's_sign": {"agree": 3, "disagree": 0}, "on_each_pair's_order": {"agree": 2, "disagree": 0, "too_close_to_tell": 1}, "mean_difference": 0.01, "mean_absolute_difference_as_percent_of_the_mean_size": 13.2, "mean_absolute_difference_in_changes_between_members_as_percent_of_their_mean_size": 43.0}}}, {"quantity": "the reaction energy, in eV", "methods_and_checks": ["Plane-wave PAW DFT on slabs in the DFT code, with no zero-point terms. A learned potential proposed the structures, r²SCAN+rVV10 converged them, and any other method is a single point on those. This sort of step missed our check against measurements. Against 4 measured apparent activation energies, of silanes with silica's OH and of water with Al–CH₃, with zero-point terms added, r²SCAN+rVV10 was off by 0.27 eV on average (31% of their mean size), and too low in 2. On the same structures the error was 0.26 eV (30%) in HSE06-D3(BJ), 0.28 eV (33%) in rev-vdW-DF2, 0.48 eV (56%) in RPBE. Of 5 differences over 0.3 eV between those cases, r²SCAN+rVV10 had the right sign in 3, and was off by 0.45 eV (55%) on average. One reference was measured in supercritical CO₂, and one is our slope through two measured rates. No barrier of a metal precursor, or on a nitride, was checked. As a rough test of energies, one molecule's ligand exchanges in r²SCAN+rVV10 released this share of a whole cycle's measured heat, which includes the film's condensation: 72% for Al₂O₃. RPBE has no dispersion term, so can put a state that dispersion binds, as it does a large adsorbed molecule, far too high. The methods' agreement is therefore also counted without it."], "members": [{"member": "0", "r²SCAN+rVV10": -2.07, "HSE06-D3(BJ)": -1.98, "rev-vdW-DF2": -1.78, "RPBE": -0.91, "ωB97M-V": -2.02}, {"member": "1", "note": "In RPBE another of its products lies lower.", "r²SCAN+rVV10": -0.4, "HSE06-D3(BJ)": -0.35, "rev-vdW-DF2": -0.41, "RPBE": -0.92, "ωB97M-V": -0.33}, {"member": "2", "r²SCAN+rVV10": 0.62, "HSE06-D3(BJ)": 0.63, "rev-vdW-DF2": 0.52, "RPBE": 0.09, "ωB97M-V": 0.66}], "agreement": {"margin": 0.03, "all methods but RPBE": {"on_each_member's_sign": {"agree": 3, "disagree": 0}, "on_each_pair's_order": {"agree": 3, "disagree": 0}}, "all methods": {"on_each_member's_sign": {"agree": 3, "disagree": 0}, "on_each_pair's_order": {"agree": 2, "disagree": 0, "too_close_to_tell": 1}}, "HSE06-D3(BJ) against r²SCAN+rVV10": {"on_each_member's_sign": {"agree": 3, "disagree": 0}, "on_each_pair's_order": {"agree": 3, "disagree": 0}, "mean_difference": 0.05, "mean_absolute_difference_as_percent_of_the_mean_size": 4.9, "mean_absolute_difference_in_changes_between_members_as_percent_of_their_mean_size": 3.0}, "rev-vdW-DF2 against r²SCAN+rVV10": {"on_each_member's_sign": {"agree": 3, "disagree": 0}, "on_each_pair's_order": {"agree": 3, "disagree": 0}, "mean_difference": 0.06, "mean_absolute_difference_as_percent_of_the_mean_size": 12.9, "mean_absolute_difference_in_changes_between_members_as_percent_of_their_mean_size": 14.5}, "ωB97M-V against r²SCAN+rVV10": {"on_each_member's_sign": {"agree": 3, "disagree": 0}, "on_each_pair's_order": {"agree": 3, "disagree": 0}, "mean_difference": 0.0533, "mean_absolute_difference_as_percent_of_the_mean_size": 5.2, "mean_absolute_difference_in_changes_between_members_as_percent_of_their_mean_size": 1.1}, "RPBE against r²SCAN+rVV10": {"on_each_member's_sign": {"agree": 3, "disagree": 0}, "on_each_pair's_order": {"agree": 2, "disagree": 0, "too_close_to_tell": 1}, "mean_difference": 0.0367, "mean_absolute_difference_as_percent_of_the_mean_size": 71.5, "mean_absolute_difference_in_changes_between_members_as_percent_of_their_mean_size": 62.8}}}]}